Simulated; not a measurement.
{"formula": "GaSnBr5", "space_group": "Cc", "property": "Mössbauer parameters", "of": {"nucleus": "119Sn"}, "method": {"name": "r²SCAN+rVV10", "program": "dft", "known_error": "In our tests its isomer shifts missed 27 measured ones by 0.12 mm/s on average, and its splittings were typically a quarter off, and too large for tin(II)."}, "notes": ["The parameters are for atoms at rest. Velocities are for the γ ray of 23.87 keV. The splitting has the sign of eQVzz, for the excited level's tabulated quadrupole moment Q of −132 mb (Stone, IAEA, INDC(NDS)-0833, 2021).", "The isomer shift is against CaSnO₃ or SnO₂, from the density at the nucleus by a straight line that is fitted to the measured shifts of 27 sites. How well it ranks similar crystals hasn't been tested.", "Spin–orbit coupling is left out, which can move the gradients at and beside Sn. In our tests it moved some heavy elements' by next to nothing, and Bi's in Bi₂Se₃ by over half.", "The remaining notes are on the crystal's structure and ground state.", "The gap of a halide in r²SCAN+rVV10 is typically 25 to 35% too narrow, by our tests."], "caution": "The crystal's structure or ground state is in some doubt; see the notes after the results.", "values": {"sites": {"Sn": {"isomer_shift_mm_per_s": 3.81, "quadrupole_splitting_mm_per_s": 2.28, "Vzz_1e21_V_per_m2": -27.5, "asymmetry": 0.11, "Vzz_axis": "towards a neighbouring Br"}}}, "structure": {"cell": {"a": 11.75, "b": 9.177, "c": 11.553, "beta": 129.21}, "sites": [["Ga", "4a", 0, 0.0711, 0], ["Sn", "4a", 0.0221, 0.5592, 0.2445], ["Br", "4a", 0.1145, 0.4649, 0.499], ["Br", "4a", -0.0872, 0.2487, 0.0675], ["Br", "4a", 0.237, 0.0039, 0.7015], ["Br", "4a", 0.3458, 0.3631, 0.9029], ["Br", "4a", 0.5038, 0.3624, 0.3043]], "relaxed_in": "r²SCAN+rVV10", "starting_structure": "a calculated one from the Alexandria database"}, "ground_state": {"method": "r²SCAN+rVV10", "program": "dft", "energy_above_hull_meV_per_atom": 53, "magnetic_order": "none"}, "notes_on_the_results": {"notes": ["By Löwdin's projections, Sn's valence shell holds 1.90 s and 1.47 p electrons, of which the p orbital along the axis of Vzz holds 0.61 electrons, and the two across it 0.43 each on average. These counts move charge from anions to cations, so they compare only between sites with like neighbours, and to about 0.03 electron. In our tests an imbalance of under 0.2 electron followed the gradient poorly. In a few test crystals an s electron was worth about +3.6 mm/s of shift, and a p electron −0.4.", "The remaining notes are on the crystal's structure and ground state.", "The crystal's relaxation moved far from the starting structure."]}, "run_times": {"this_property": ["r²SCAN+rVV10 single point with electric field gradients (14 atoms, 80 k-points): 9 s on 16 vCPUs (AMD EPYC).", "r²SCAN+rVV10 single point (14 atoms, 80 k-points): 33 s on 16 vCPUs (Intel Xeon).", "Together these used 11 vCPU-minutes."]}}